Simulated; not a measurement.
{"formula": "La2AlVO6", "space_group": "P2_1/c", "property": "infrared spectrum", "method": {"name": "r²SCAN+U (U = 1 eV on V), from the harmonic vibrations at Γ and the Born charges, with those charges from Berry phases, and with the electronic permittivity in HSE06", "program": "dft", "known_error": "In our tests of r²SCAN on 200 measured infrared and Raman lines of 41 crystals, half of the frequencies were within 1.6% and nine in ten within 7%, soft ones worst, but no intensity was compared with a measurement; none of those tests was on a magnet."}, "notes": ["In our tests HSE06's electronic permittivity was 5% below the measured one in MnO, and 7 to 25% below PBEsol+U's in four oxides.", "By symmetry, the optical modes are 12Ag + 12Bg, seen in Raman spectra alone; and 17Au + 16Bu, seen in infrared spectra alone.", "Only a few kinds of bond are examined in naming a mode's motion, so it may also stretch others.", "The lines are at their harmonic, transverse frequencies. Stability away from Γ wasn't calculated. Intensities are areas, averaged over directions and for a mole of the formula as it's written. A relative one has the largest as 100, and is null where symmetry forbids the line. Brackets give the direction of the field that is absorbed. Only the main shares of the kinetic energy are given.", "The remaining notes are on the crystal's structure and ground state.", "In our tests on oxides, the gap in r²SCAN with a U missed measured ones by 0.5 eV on average, and was about as often too wide as too narrow.", "r²SCAN+U can choose the wrong magnetic order, or give one to a crystal that really has none."], "values": {"infrared_active_lines": 33, "strongest_line_cm-1": 340, "its_intensity_km_per_mol": 1282, "total_intensity_km_per_mol": 10020, "highest_polar_longitudinal_frequency_cm-1": 740, "lines": [{"frequency_cm-1": 44, "symmetry": "Ag", "relative_intensity": null, "raman_active": true, "kinetic_energy": "La 66%, O 34%"}, {"frequency_cm-1": 78, "symmetry": "Bg", "relative_intensity": null, "raman_active": true, "kinetic_energy": "O 97%"}, {"frequency_cm-1": 87, "symmetry": "Au (∥ b)", "relative_intensity": 0, "raman_active": false, "kinetic_energy": "La 95%"}, {"frequency_cm-1": 91, "symmetry": "Bg", "relative_intensity": null, "raman_active": true, "kinetic_energy": "O 67%, La 33%"}, {"frequency_cm-1": 104, "symmetry": "Bg", "relative_intensity": null, "raman_active": true, "kinetic_energy": "La 81%, O 19%"}, {"frequency_cm-1": 120, "symmetry": "Bu (⊥ b)", "relative_intensity": 0, "raman_active": false, "kinetic_energy": "La 92%"}, {"frequency_cm-1": 131, "symmetry": "Ag", "relative_intensity": null, "raman_active": true, "kinetic_energy": "La 52%, O 48%"}, {"frequency_cm-1": 136, "symmetry": "Au (∥ b)", "relative_intensity": 10, "raman_active": false, "kinetic_energy": "La 83%"}, {"frequency_cm-1": 137, "symmetry": "Ag", "relative_intensity": null, "raman_active": true, "kinetic_energy": "La 99%"}, {"frequency_cm-1": 142, "symmetry": "Bg", "relative_intensity": null, "raman_active": true, "kinetic_energy": "La 83%, O 17%"}, {"frequency_cm-1": 153, "symmetry": "Au (∥ b)", "relative_intensity": 64, "raman_active": false, "kinetic_energy": "La 44%, O 38%"}, {"frequency_cm-1": 161, "symmetry": "Ag", "relative_intensity": null, "raman_active": true, "kinetic_energy": "La 79%, O 21%"}, {"frequency_cm-1": 172, "symmetry": "Bu (⊥ b)", "relative_intensity": 66, "raman_active": false, "kinetic_energy": "O 42%, La 37%, V 15%"}, {"frequency_cm-1": 177, "symmetry": "Bg", "relative_intensity": null, "raman_active": true, "kinetic_energy": "La 86%"}, {"frequency_cm-1": 180, "symmetry": "Bu (⊥ b)", "relative_intensity": 72, "raman_active": false, "kinetic_energy": "O 39%, La 37%, V 16%"}, {"frequency_cm-1": 202, "symmetry": "Bu (⊥ b)", "relative_intensity": 0, "raman_active": false, "kinetic_energy": "O 58%, V 25%, Al 15%"}, {"frequency_cm-1": 205, "symmetry": "Au (∥ b)", "relative_intensity": 0, "raman_active": false, "kinetic_energy": "O 51%, V 30%"}, {"frequency_cm-1": 237, "symmetry": "Ag", "relative_intensity": null, "raman_active": true, "kinetic_energy": "O 99%"}, {"frequency_cm-1": 250, "symmetry": "Ag", "relative_intensity": null, "raman_active": true, "kinetic_energy": "O 98%"}, {"frequency_cm-1": 257, "symmetry": "Bu (⊥ b)", "relative_intensity": 0, "raman_active": false, "kinetic_energy": "O 76%, V 21%"}, {"frequency_cm-1": 266, "symmetry": "Au (∥ b)", "relative_intensity": 3, "raman_active": false, "kinetic_energy": "O 94%"}, {"frequency_cm-1": 292, "symmetry": "Au (∥ b)", "relative_intensity": 0, "raman_active": false, "kinetic_energy": "V 77%, O 21%"}, {"frequency_cm-1": 310, "symmetry": "Au (∥ b)", "relative_intensity": 0, "raman_active": false, "kinetic_energy": "O 82%"}, {"frequency_cm-1": 315, "symmetry": "Bg", "relative_intensity": null, "raman_active": true, "kinetic_energy": "O 91%"}, {"frequency_cm-1": 316, "symmetry": "Au (∥ b)", "relative_intensity": 0, "raman_active": false, "kinetic_energy": "O 56%, Al 43%"}, {"frequency_cm-1": 324, "symmetry": "Au (∥ b)", "relative_intensity": 0, "raman_active": false, "kinetic_energy": "O 59%, V 36%"}, {"frequency_cm-1": 330, "symmetry": "Bu (⊥ b)", "relative_intensity": 34, "raman_active": false, "kinetic_energy": "O 71%, V 25%"}, {"frequency_cm-1": 340, "symmetry": "Au (∥ b)", "relative_intensity": 100, "raman_active": false, "kinetic_energy": "V 59%, O 38%"}, {"frequency_cm-1": 342, "symmetry": "Bu (⊥ b)", "relative_intensity": 18, "raman_active": false, "kinetic_energy": "O 56%, V 38%"}, {"frequency_cm-1": 350, "symmetry": "Ag", "relative_intensity": null, "raman_active": true, "kinetic_energy": "O 100%"}, {"frequency_cm-1": 363, "symmetry": "Bu (⊥ b)", "relative_intensity": 49, "raman_active": false, "kinetic_energy": "O 77%, V 17%"}, {"frequency_cm-1": 372, "symmetry": "Au (∥ b)", "relative_intensity": 4, "raman_active": false, "kinetic_energy": "O 73%, Al 20%"}, {"frequency_cm-1": 376, "symmetry": "Bu (⊥ b)", "relative_intensity": 66, "raman_active": false, "kinetic_energy": "V 62%, O 37%"}, {"frequency_cm-1": 379, "symmetry": "Bg", "relative_intensity": null, "raman_active": true, "kinetic_energy": "O 99%"}, {"frequency_cm-1": 389, "symmetry": "Bu (⊥ b)", "relative_intensity": 41, "raman_active": false, "kinetic_energy": "O 86%"}, {"frequency_cm-1": 409, "symmetry": "Bg", "relative_intensity": null, "raman_active": true, "kinetic_energy": "O 99%"}, {"frequency_cm-1": 439, "symmetry": "Ag", "relative_intensity": null, "raman_active": true, "kinetic_energy": "O 100%"}, {"frequency_cm-1": 443, "symmetry": "Bu (⊥ b)", "relative_intensity": 46, "raman_active": false, "kinetic_energy": "Al 83%", "motion": "stretches Al–O"}, {"frequency_cm-1": 455, "symmetry": "Bu (⊥ b)", "relative_intensity": 50, "raman_active": false, "kinetic_energy": "Al 82%", "motion": "stretches Al–O"}, {"frequency_cm-1": 456, "symmetry": "Au (∥ b)", "relative_intensity": 41, "raman_active": false, "kinetic_energy": "Al 85%", "motion": "stretches Al–O"}, {"frequency_cm-1": 462, "symmetry": "Ag", "relative_intensity": null, "raman_active": true, "kinetic_energy": "O 100%"}, {"frequency_cm-1": 479, "symmetry": "Bu (⊥ b)", "relative_intensity": 1, "raman_active": false, "kinetic_energy": "Al 70%, O 16%", "motion": "stretches Al–O"}, {"frequency_cm-1": 485, "symmetry": "Au (∥ b)", "relative_intensity": 0, "raman_active": false, "kinetic_energy": "Al 61%, O 24%", "motion": "stretches Al–O"}, {"frequency_cm-1": 510, "symmetry": "Bg", "relative_intensity": null, "raman_active": true, "kinetic_energy": "O 100%", "motion": "stretches V–O and Al–O"}, {"frequency_cm-1": 513, "symmetry": "Ag", "relative_intensity": null, "raman_active": true, "kinetic_energy": "O 100%", "motion": "stretches V–O and Al–O"}, {"frequency_cm-1": 516, "symmetry": "Ag", "relative_intensity": null, "raman_active": true, "kinetic_energy": "O 100%", "motion": "stretches V–O and Al–O"}, {"frequency_cm-1": 523, "symmetry": "Bg", "relative_intensity": null, "raman_active": true, "kinetic_energy": "O 100%"}, {"frequency_cm-1": 544, "symmetry": "Au (∥ b)", "relative_intensity": 0, "raman_active": false, "kinetic_energy": "O 58%, Al 41%", "motion": "stretches Al–O"}, {"frequency_cm-1": 581, "symmetry": "Bu (⊥ b)", "relative_intensity": 35, "raman_active": false, "kinetic_energy": "O 92%", "motion": "stretches V–O and Al–O"}, {"frequency_cm-1": 582, "symmetry": "Au (∥ b)", "relative_intensity": 2, "raman_active": false, "kinetic_energy": "O 83%", "motion": "stretches V–O"}, {"frequency_cm-1": 593, "symmetry": "Bu (⊥ b)", "relative_intensity": 0, "raman_active": false, "kinetic_energy": "O 93%", "motion": "stretches V–O and Al–O"}, {"frequency_cm-1": 597, "symmetry": "Au (∥ b)", "relative_intensity": 41, "raman_active": false, "kinetic_energy": "O 93%", "motion": "stretches V–O and Al–O"}, {"frequency_cm-1": 618, "symmetry": "Au (∥ b)", "relative_intensity": 0, "raman_active": false, "kinetic_energy": "O 93%", "motion": "stretches V–O"}, {"frequency_cm-1": 624, "symmetry": "Bu (⊥ b)", "relative_intensity": 34, "raman_active": false, "kinetic_energy": "O 94%", "motion": "stretches V–O and Al–O"}, {"frequency_cm-1": 631, "symmetry": "Bg", "relative_intensity": null, "raman_active": true, "kinetic_energy": "O 98%", "motion": "stretches V–O and Al–O"}, {"frequency_cm-1": 738, "symmetry": "Bg", "relative_intensity": null, "raman_active": true, "kinetic_energy": "O 100%", "motion": "stretches V–O and Al–O"}, {"frequency_cm-1": 750, "symmetry": "Ag", "relative_intensity": null, "raman_active": true, "kinetic_energy": "O 100%", "motion": "stretches V–O and Al–O"}]}, "structure": {"cell": {"a": 5.454, "b": 5.414, "c": 9.53, "beta": 124.85}, "sites": [["La", "4e", 0.2469, 0.0123, 0.7497], ["Al", "2a", 0, 0, 0], ["V", "2d", 0.5, 0, 0.5], ["O", "4e", 0.1974, 0.2394, 0.4672], ["O", "4e", 0.2266, 0.7302, 0.4669], ["O", "4e", 0.3028, 0.0043, 0.2398]], "relaxed_in": "r²SCAN+U (U = 1 eV on V)", "starting_structure": "a calculated one from the Alexandria database"}, "ground_state": {"method": "r²SCAN+U", "program": "dft", "energy_above_hull_meV_per_atom": 9, "magnetic_order": "antiferromagnetic"}, "notes_on_the_results": {"notes": ["The Born charges, as means over directions and each element's atoms, are 4.37 for La, 3.41 for Al, 3.23 for V and −2.56 for O. A line's dipole needn't follow from the mean Born charges, since their principal values run from 2.49 to 3.72 for V and from −3.11 to −2.18 for O."]}, "run_times": {"this_property": ["r²SCAN+U finite-difference Γ-point phonons with their ground state (20 atoms, 96 k-points, spin-polarised): 18 min on 16 vCPUs (AMD EPYC).", "r²SCAN+U single point with Berry-phase polarisation, 31 runs (20 atoms, 245 k-points, spin-polarised): 44 s to 2.6 min each on 16 vCPUs, summing to 47 min.", "HSE06 single point (20 atoms, 36 k-points, spin-polarised): 13 min on 16 vCPUs (AMD EPYC).", "HSE06 DFPT permittivity and Born charges with their ground state (20 atoms, 36 k-points, further k-points of its own for the field's response, spin-polarised): 6.7 min on 32 vCPUs (AMD EPYC).", "Together these used 24 vCPU-hours."]}}